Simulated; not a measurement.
{"formula": "ZnIn2SeS3", "space_group": "P1", "property": "relaxed structure and formation energy", "method": {"name": "r²SCAN+rVV10", "program": "dft", "known_error": "On compounds with a large volume per atom in our tests, it missed measured formation enthalpies by 0.06 eV per atom and volumes by 1.7% on average. Its competing phases and elements may have used any of our builds. Put on one zero, their energies agreed within 0.13 meV per atom in nine of ten, but about one magnetic run in fifty ended in another state."}, "notes": ["A learned potential took the relaxation's first steps, and DFT finished it. No distortion of lower symmetry was looked for, except any that an order of spins or orbitals brings, so the crystal may be unstable against one.", "The hull is built from a list of measured and predicted phases of these elements, in the same method. Most of those were relaxed by a learned potential and then loosely by DFT, which in a few left the potential's cell as it was.", "A label such as In1 counts that element's sites, in the structure's order.", "The formation energy is relative to hcp Zn, fcc In, trigonal Se and orthorhombic S₈.", "Our list of phases has no other structure of this formula, so none was compared.", "The gap in r²SCAN+rVV10 is typically 20 to 30% too narrow, by our tests."], "structure": {"cell": {"a": 5.517, "b": 5.527, "c": 6.79, "alpha": 113.39, "beta": 113.33, "gamma": 90.5}, "sites": [["Zn", "1a", 0, 0, 0], ["In", "1a", 0.5049, 0.492, 0.9967], ["In", "1a", 0.7464, 0.2371, 0.4915], ["Se", "1a", 0.1351, 0.6498, 0.7246], ["S", "1a", 0.3532, 0.3751, 0.2514], ["S", "1a", 0.6205, 0.0905, 0.744], ["S", "1a", 0.9047, 0.8644, 0.2512]], "relaxed_in": "r²SCAN+rVV10", "before_relaxation": {"source": "a calculated one from the Open Quantum Materials Database", "space_group": "P1", "cell": {"a": 5.592, "b": 5.612, "c": 6.875, "alpha": 113.25, "beta": 113.17, "gamma": 90.76}, "sites": [["Zn", "1a", 0, 0, 0], ["In", "1a", 0.507, 0.4906, 0.9971], ["In", "1a", 0.7458, 0.2354, 0.4914], ["Se", "1a", 0.1353, 0.6467, 0.7271], ["S", "1a", 0.356, 0.3713, 0.2506], ["S", "1a", 0.6221, 0.0917, 0.7458], ["S", "1a", 0.9016, 0.8653, 0.2505]]}}, "values": {"formation_energy_eV_per_atom": -0.788, "energy_above_hull_meV_per_atom": 25, "cohesive_energy_eV_per_atom": 3.49, "band_gap_eV": 1.81, "gap_is_direct": true, "least_direct_gap_eV": 1.81, "density_g_per_cm3": 4.56, "volume_Å3_per_atom": 24.44, "magnetic_order": "none", "dimensions_of_bonding": 3, "is_polar": true, "nearest_neighbours_Å": {"Zn–S": 2.34, "Zn–Se": 2.46, "In–S": 2.47}, "neighbours": {"Zn": "3 S at 2.34 Å and 1 Se at 2.46 Å [ZnS₃Se tetrahedron, angles 103 to 113°]", "In1 and In2": "3 S at 2.47 to 2.48 Å and 1 Se at 2.58 Å [InS₃Se tetrahedron, angles 106 to 115°]", "Se": "1 Zn at 2.46 Å and 2 In at 2.58 Å", "S1, S2 and S3": "1 Zn at 2.34 Å and 2 In at 2.47 to 2.48 Å"}, "shortest_distances_of_other_pairs_Å": {"Zn–In": 3.87, "In–In": 3.91}, "lowest_mixture_of_other_formulas": [{"formula": "ZnIn2S4", "space_group": "Fd-3m", "share_of_atoms": 0.75, "formation_energy_eV_per_atom": -0.838, "structure_is_from": "the Materials Project"}, {"formula": "ZnIn2Se4", "space_group": "I-4", "share_of_atoms": 0.25, "formation_energy_eV_per_atom": -0.737, "structure_is_from": "the Materials Project"}], "energy_above_that_mixture_meV_per_atom": 25}, "notes_on_the_results": {"notes": ["Through its 1 Se and 3 S, Zn shares corners with 8 In. Through its 1 Se and 3 S, each In shares corners with 4 Zn and 4 In (In–S/Se–In 101 to 105°).", "No moments survive from a start with parallel spins.", "The band gap is direct, at Γ."]}, "run_times": {"relaxation_and_ground_state": ["The learned potential PET-MAD, first guess at the structure, which DFT may not use (7 atoms): 12 s on 4 vCPUs (AMD EPYC).", "r²SCAN+rVV10 single point (7 atoms, 4×4×4 k-mesh, spin-polarised): 24 s on 4 vCPUs (AMD EPYC).", "r²SCAN+rVV10 single point (7 atoms, 294 k-points): 11 s on 16 vCPUs (AMD EPYC).", "r²SCAN+rVV10 relaxation (7 atoms, 4×4×4 k-mesh, 5 steps): 11 s on 16 vCPUs (AMD EPYC).", "r²SCAN+rVV10 single point with band energies (7 atoms, 4×4×4 k-mesh, bands at 202 k-points): 14 s on 16 vCPUs (AMD EPYC).", "r²SCAN+rVV10 single point with band energies (7 atoms, 4×4×4 k-mesh, bands at 7 k-points): 14 s on 4 vCPUs (AMD EPYC).", "Together these used 13 vCPU-minutes."]}}